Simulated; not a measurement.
{"formula": "Na6MgS4", "space_group": "P6_3mc", "property": "point defect", "of": {"defect": "Pm on Na's site", "site": ["Na", "6c", 0.467, 0.533, 0.3301]}, "method": {"name": "r²SCAN supercell at one k-point, searched from several starting structures in PBEsol, corrected for its size, and set against HSE06's band edges, with the 4f electrons of Pm held in the core, as many as Pm³⁺ has", "program": "VASP 6.6.1, with our DFT code for the band edges and the permittivity, and pydefect 0.10.1 for the correction", "known_error": "This sort of defect wasn't checked systematically, but donors' levels deeper than 0.1 eV were 0.4 eV from measured ones on average, and anion vacancies' 0.6 eV; any level at which the 4f shell of Pm gains or loses an electron is missing, and so is any charge that needs one; formation energies were 0.5 eV off for Schottky and Frenkel pairs, nearly all in halides, and a like calculation of neutral oxygen vacancies was 0.8 eV off."}, "notes": ["Aligned by the mean electrostatic potential, HSE06's valence-band top lies 0.42 eV below r²SCAN's, and its conduction-band bottom 0.04 eV below r²SCAN's, whose gap is 3.18 eV with the supercell's settings. Unless it is said below, a deep level stays put while those edges move, so its depth changes by that edge's shift.", "The 4f electrons of Pm are held in the core, so any band edge, level or trapping that they would bring is left out.", "The remaining notes are on the crystal's structure and ground state.", "The gap in r²SCAN is typically 20 to 30% too narrow, by our tests."], "caution": "Some of these results are doubtful; see the notes after them.", "structure": {"cell": {"a": 9.001, "c": 6.933}, "sites": [["Na", "6c", 0.146, 0.854, 0], ["Na", "6c", 0.467, 0.533, 0.3301], ["Mg", "2b", "1/3", "2/3", 0.713], ["S", "2b", "1/3", "2/3", 0.0632], ["S", "6c", 0.1856, 0.8144, 0.6041]], "relaxed_in": "r²SCAN", "starting_structure": "a guess, made by putting other elements into another crystal's structure, and relaxing or resizing it with learned potentials"}, "values": {"host_band_gap_eV": 3.56, "stable_charges": [2, 1], "further_charges_may_be_stable": true, "transition_levels": [{"charges": "+2/+1", "above_valence_band_eV": null, "below_conduction_band_eV": null}], "formation_energy_with_fermi_level_at_valence_band_top_eV": {"+2": -4.16, "+1": null}, "formation_energy_with_fermi_level_in_mid_gap_eV": -0.6, "growth_for_these_energies": {"favours_the_defect": "most", "chemical_potentials_from_elements_at_0_K_eV": {"Pm": -1.27, "Na": -0.18}, "in_equilibrium_with": ["elemental Mg", "solid Na₂S from the Materials Project", "solid NaPmS₂ (structure by analogy)"]}, "unpaired_electrons_outside_4f_shells": {"+2": 0, "+1": 1}}, "ground_state": {"method": "r²SCAN", "program": "our DFT code", "energy_above_hull_meV_per_atom": 0, "magnetic_order": "none"}, "notes_on_the_results": {"notes": ["Charges from +2 to 0 were calculated, in a supercell of 66 atoms whose images lie 11.4 Å apart. There, at one mean-value k-point, away from Γ, VASP relaxed eleven defect structures with PBEsol, and then, with r²SCAN, the best at each charge that the defect held. A relaxation stops, often at its first step in the second functional, once it is predicted to gain under 4 meV more in the first or 8 meV in the second, and that gain is counted. One that runs out of steps may have up to 50 meV left. The size correction (after Kumagai and Oba) uses a static permittivity of 7.9. Of two sites it is on the one that is lowest at a charge of +2, by 0.28 eV in PBEsol. Its other charges were started only there, and on another site its levels may differ.", "It isn't known whether the defect can turn negative.", "At a charge of +2, it has 6 S at 2.73 to 3.14 Å, 2 Mg at 3.19 to 3.53 Å and 2 Na at 3.38 Å, where Na had 5 S at 2.79 to 3.21 Å, 2 Mg at 3.22 to 3.37 Å and 2 Na at 3.24 Å. At a charge of +1 the defect has the localised electron. 85% of its orbital is on one Pm. The Pm's 6 bonds to S, of 2.73 to 3.14 Å, lengthen by between 0.01 and 0.11 Å.", "The following capture's numbers are only for information, and aren't settled, since the energy of one of its two charges isn't. At a charge of +1 the defect can capture a hole from the valence-band top, which frees 2.43 eV. The atoms then move, by 2.0 amu^½ Å in mass-weighted distance, and give 0.59 eV to phonons, so the emission peaks at 1.84 eV. Of that relaxation, 0.26 eV is the correction for the cell's size, mostly for the ions' polarisation beyond it. The motion and its forces are only those within the cell. By the forces that set off that motion, the phonons' mean energy is 35 meV, and so the Huang–Rhys factor is 17. That makes the band 0.34 eV wide at half its height in the cold, and 0.44 eV at 300 K. The two states' parabolas cross 1.4 eV up, which is the classical barrier to capture without light. Any error in HSE06's gap passes into these energies.", "At a charge of +1 the electron settles deeply on Pm, whose empty d levels r²SCAN may put far too low, so that charge's energy and levels aren't settled. Whether a charge more negative than +1 is stable isn't known, since that turns on an energy that this method can't give.", "These numbers aren't settled, and are only for information. With the Fermi level at the valence-band top, the formation energy came out at −1.73 eV at a charge of +1 and 1.76 eV or less at 0. A bound isn't a run's energy, but that of the next charge with a weakly bound carrier added. A localised carrier's energy is from an orbital of the distorted cell without it, and moves with its band edge from r²SCAN to HSE06. Counted from the valence-band top, the runs put the level (+2/+1) at 2.43 eV.", "With the Fermi level less than 2.08 eV above the valence-band top its energy is below zero, so it would form until it had pushed the Fermi level back.", "Only the nearest neighbours are listed, so longer bonds may be left out. HSE06 often makes so wide a gap too narrow, by a few tenths of an eV or, in the widest, by over 2 eV, so levels may lie further from one edge or both than is given, and one just inside the true gap may be missed. The edges' error also passes into the formation energies of charged states, and of those with a shallow or localised carrier."]}, "run_times": {"this_property": ["Our DFT code, r²SCAN single point (22 atoms, 36 k-points): 21 s on 4 vCPUs (Intel Xeon).", "Our DFT code, HSE06 single point (22 atoms, 12 k-points): 41 s on 16 vCPUs (Intel Xeon).", "Our DFT code, r²SCAN single point with band energies (22 atoms, 80 k-points, bands at 4 k-points): 26 s on 4 vCPUs (Intel Xeon).", "Our DFT code, r²SCAN DFPT Γ-point phonons, permittivity and Born charges with their ground state (22 atoms, 36 k-points, further k-points of its own for the field's response): 86 s on 16 vCPUs (Intel Xeon).", "pydefect, finite-size charge corrections, 14 runs: 2 to 8 s each on 4 vCPUs (AMD EPYC), summing to 45 s.", "Its runs, timed or not, include those on the perfect crystal, and any on an element, but not those behind its hull of competing phases."]}}